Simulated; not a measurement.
{"formula": "SrCu4Ag", "space_group": "Cmmm", "property": "orbital make-up of the electronic states", "method": {"name": "r²SCAN, with Löwdin's projections of the states", "program": "our DFT code", "known_error": "In our tests on 61 crystals, our DFT code and VASP agreed within 0.05 eV on a centre and 1 point on a share nine times in ten, but another choice of orbitals often changes a share by 10 to 60% of itself, and typically moves a centre by 0.1 eV, or by 0.3 for an early metal's d and 0.7 for a metal's p."}, "notes": ["Our DFT code projects the states on free atoms' orbitals, made orthogonal by Löwdin's method, and our own script averages over energy, so counts and shares are approximate.", "A shell's centre is the mean energy of the middle 80% of its filled states, over all its element's atoms, and its marks are the means around their 10% and 90% points. Its count includes its share of the bonds, so a formally empty shell has one too.", "Energies are from the Fermi level, and states are counted down to −12 eV. A shell may have gaps between its marks, so its centre is a mean and needn't be a level. Weight in a distant band can pull a mark far out, and the centre too.", "Densities of states are of both spins, and are converged to about 5%, except beside narrow peaks and in dips. Those at the Fermi level are averaged over about 0.1 eV, so beside a steep edge they take in its tail.", "The empty d shell of Sr is projected on for the shares, and not for the counts.", "The d shell of Sr is wide enough to take in part of the neighbours' states, so its weight at the Fermi level can be too high."], "caution": "Some of these results are doubtful; see the notes after them.", "values": {"filled_shells": {"Cu 3d": {"electrons_per_atom": 9.8, "centre_eV": -3.03, "lower_mark_eV": -4.2, "upper_mark_eV": -2.1}, "Ag 4d": {"electrons_per_atom": 9.9, "centre_eV": -5.36, "lower_mark_eV": -5.9, "upper_mark_eV": -3.9}}, "states_at_the_fermi_level_per_eV_per_atom": 0.41, "mean_states_per_eV_per_atom_in_ranges_from_the_fermi_level": {"−1.5 to 0 eV": 0.29, "−0.3 to 0 eV": 0.35, "0 to 0.3 eV": 0.42, "0 to 1.5 eV": 0.44}, "shares_at_the_fermi_level_percent": {"Sr 4d": 26, "Cu 3d": 17, "Ag 4d": 2, "the rest": 55}, "states_at_the_fermi_level_per_eV_per_atom_of_its_element": {"Sr 4d": 0.65, "Cu 3d": 0.1, "Ag 4d": 0.059}}, "structure": {"cell": {"a": 5.076, "b": 9.696, "c": 4.094}, "sites": [["Sr", "2a", 0, 0, 0], ["Cu", "4f", 0.25, 0.25, 0.5], ["Cu", "4i", 0, 0.3092, 0], ["Ag", "2c", 0.5, 0, 0.5]], "relaxed_in": "r²SCAN", "starting_structure": "a calculated one from the Materials Project"}, "ground_state": {"method": "r²SCAN", "program": "our DFT code", "energy_above_hull_meV_per_atom": 33, "magnetic_order": "none"}, "notes_on_the_results": {"notes": ["Within 1.5 eV of the Fermi level the density of states, per eV and atom and averaged over about 0.1 eV, is highest (0.50) at +1.00 eV. Within 1.5 eV of the Fermi level it is lowest (0.26) at −0.85 eV.", "The rest of the states lies in shells that aren't named, such as most elements' outer s, or in no orbital, as between the atoms. At the Fermi level it is so large that the named shells are a poor description. Most metals' empty p shells aren't projected on, so their neighbours' counts and shares take in part of that weight."]}, "run_times": {"this_property": ["Our DFT code, r²SCAN single point with density of states, 2 runs (6 atoms, 576 k-points, 3,600-point k-mesh for the density of states): 18 to 19 s each on 16 vCPUs (AMD EPYC).", "Of these, the runs added for the analysis of the shells (methods run: r²SCAN) used 4.8 vCPU-minutes.", "Of these, the runs added for the analysis of the Fermi level (methods run: r²SCAN) used 5.1 vCPU-minutes.", "A calculation may also rest on runs that weren't added for it."]}}